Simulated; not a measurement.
{"formula": "LiCdPuO5", "space_group": "C2/c", "property": "Bader charges", "method": {"name": "r²SCAN+U (U = 1 eV on Pu), with Bader's analysis of the density", "program": "our DFT code", "known_error": "In our tests on over 100 crystals, our DFT code's and VASP's mean charges of an element differed by 0.01 e in the median, and by about 0.3 e at most, in perchlorates, where our DFT code's match a calculation with all the electrons."}, "notes": ["Sites are numbered by element in the order of the structure's list, and are given only where an element's atoms differ by 0.05 e or more.", "A Bader charge is not an oxidation state: in a salt it's usually smaller, and in an alloy it also counts how the atoms share the space.", "Our own script averages the atoms' charges, and gives any maximum of the density on a bond between two like atoms of a non-metal or metalloid to those atoms.", "The values leave out spin–orbit coupling.", "The remaining notes are on the crystal's structure and ground state.", "With spin–orbit coupling a gap in r²SCAN+U is usually too narrow, so it needn't be nearer the real one than the gap without.", "r²SCAN+U can choose the wrong magnetic order, or give one to a crystal that really has none."], "caution": "The crystal's structure or ground state is in some doubt; see the notes after the results.", "structure": {"cell": {"a": 6.485, "b": 9.843, "c": 7.645, "beta": 111.84}, "sites": [["Li", "4e", 0, 0.0421, 0.25], ["Cd", "4e", 0, 0.4436, 0.25], ["Pu", "4c", 0.25, 0.25, 0], ["O", "4e", 0, 0.6709, 0.25], ["O", "8f", 0.0341, 0.1792, 0.0723], ["O", "8f", 0.2372, 0.4325, 0.1256]], "relaxed_in": "r²SCAN+U (U = 1 eV on Pu)", "starting_structure": "a calculated one from the Alexandria database"}, "values": {"mean_charges_e": {"Li": 0.91, "Cd": 1.35, "Pu": 2.8, "O": -1.01}, "charges_of_unlike_sites_e": {"O1": -1.06, "O2": -0.91, "O3": -1.08}, "mean_basin_volumes_Å3": {"Li": 3.2, "Cd": 18.0, "Pu": 13.0, "O": 15.8}}, "ground_state": {"method": "r²SCAN+U", "program": "our DFT code", "energy_above_hull_meV_per_atom": 115, "magnetic_order": "antiferromagnetic"}, "notes_on_the_results": {"notes": ["The remaining notes are on the crystal's structure and ground state.", "The ground state's moments on plutonium are the spins alone, without the orbital moments that spin–orbit coupling brings. The real moments on plutonium, and their order, may be quite different, or they may vanish.", "The ground state's band edges weren't searched for again with spin–orbit coupling, so its gap with that may be too wide."]}, "run_times": {"this_property": ["Our DFT code, r²SCAN+U single point with Bader charges (32 atoms, 96 k-points, spin-polarised): 76 s on 16 vCPUs (Intel Xeon)."]}}